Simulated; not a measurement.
{"formula": "C2H6ClCuSe", "space_group": "P2_1/c", "property": "lattice thermal conductivity", "of": {"temperature_K": 300}, "method": {"name": "the phonons' Boltzmann equation with three-phonon, four-phonon and isotope scattering, and wave-like tunnelling between branches, on forces from r²SCAN+rVV10", "program": "The DFT code, phono3py 4.13 and FourPhonon 1.3, with our own scripts for the force constants", "known_error": "In our tests near 300 K, some in PBEsol, crystals that were too anharmonic for this method or had imaginary modes came out at 0.3 to 4 times the measured value."}, "notes": ["The crystal is taken as perfectly ordered, and any mixing of its elements on one kind of site, as in a solid solution, would usually lower the conductivity, and greatly if their masses differ widely.", "Wavevectors q are in the reciprocal axes of the conventional cell.", "The remaining notes are on the crystal's structure and ground state.", "r²SCAN binds monovalent Cu in halides too weakly against divalent Cu and the metal, by 0.3 to 0.5 eV for each Cu atom in our tests against measurement. So it makes the real CuCl, CuBr and CuI unstable, and halides with less Cu too stable.", "r²SCAN+rVV10 puts Cu's and Ag's filled d levels too high, so such a compound's gap is typically 0.6 to 1.1 eV too narrow, and can close."], "caution": "Some of these results are doubtful; see the notes after them.", "values": {"conductivity_W_per_m_K": null}, "structure": {"cell": {"a": 7.011, "b": 6.712, "c": 10.865, "beta": 93.98}, "sites": [["Cu", "4e", -0.0041, 0.053, 0.1214], ["C", "4e", 0.2291, 0.1191, 0.3947], ["C", "4e", 0.382, 0.125, 0.7065], ["H", "4e", 0.109, 0.0967, 0.4514], ["H", "4e", 0.2769, 0.5221, 0.859], ["H", "4e", 0.3553, 0.5038, 0.1469], ["H", "4e", 0.3436, 0.1999, 0.4458], ["H", "4e", 0.4457, 0.2467, 0.6572], ["H", "4e", 0.4695, 0.0847, 0.7895], ["Se", "4e", 0.1338, 0.2096, 0.7589], ["Cl", "4e", 0.2381, 0.6314, 0.5299]], "relaxed_in": "r²SCAN+rVV10", "starting_structure": "a calculated one from the Materials Project"}, "ground_state": {"method": "r²SCAN+rVV10", "program": "dft", "energy_above_hull_meV_per_atom": 66, "magnetic_order": "none"}, "notes_on_the_results": {"notes": ["The conductivity isn't settled, since the calculation gives its phonons a mean width of 51.0% of their frequencies, counting none as over 100%, which is too wide for the method, whose limit is 8%. That width may be the method's error, since the crystal has stiff bonds, with phonons up to 3171 cm⁻¹, and where such bonds swing, as in a molecular ion, this method can overstate four-phonon scattering. Without four-phonon scattering, whose calculated rates are unsure once they are so high, the mean width would be 5.5%. The fitted force constants give no imaginary phonon.", "Much of the heat would pass by tunnelling between modes, which this method overestimates in a crystal of weakly bound layers, chains or molecules. The solution itself came to 2.41 W/(m K), as a mean over directions. That and the figures below may be far off, and count as no values. In our tests, crystals that were too anharmonic mostly came out at 0.4 to 0.9 times their measured conductivities, but CuI at 4 times. The force constants were fitted to the forces in 70 randomly displaced supercells, with Born charges found by perturbation theory with r²SCAN.", "By direction, the solution came to 2.31 W/(m K) along a, 2.71 along b and 2.24 along c. The lowest isn't settled, since much of it is tunnelling between modes, which this method overestimates across weakly bound layers or chains.", "The heat capacity is 1.79 MJ/(m³ K). In displacements as large as classical thermal motion's, the cubic forces are 17% of the harmonic ones. The strongest bonds set that figure, which says little of a loosely held atom. Over all the modes, most of which carry little heat, the phonons' widths are on average 51.0% of their frequencies, and would be 5.5% without four-phonon scattering. Four-phonon collisions make 60% of the scattering of those that carry the heat.", "Half of the heat is carried by phonons below 23 cm⁻¹, and nine tenths below 61, in a spectrum that reaches 3171 and whose widest gap runs from 1465 to 3024. Half is carried by free paths of over 5.4 nm, in modes that hold 0.43% of the heat capacity. Half is carried by phonons that are faster than 1.5 km/s, and half by those that live longer than 3.2 ps. These medians follow whichever modes still carry the heat, so more scattering can raise them.", "By frequency, 28% of the heat is carried below 20 cm⁻¹, and from there, in steps of 10 cm⁻¹, the shares are 41, 13, 5, 3, 4, 2 and 1%, with 4% above 90. By branch, counted from the lowest at each wavevector, the first 6 carry 29, 30, 18, 6, 3 and 2%, and the other 126 together 13%.", "These are the 8 modes with the largest shares of the heat on this mesh of 105 wavevectors, each with its number of equivalent wavevectors, its frequency, speed and lifetime, and their joint share: branch 3 at q = (0, 1/7, 0), ×2, 22 cm⁻¹, 2.9 km/s, 5.7 ps, 8.0%; branch 2 at q = (0, 1/7, 0), ×2, 15 cm⁻¹, 2.0 km/s, 11 ps, 7.1%; branch 3 at q = (1/5, 0, 0), ×2, 25 cm⁻¹, 2.4 km/s, 3.6 ps, 5.5%; branch 1 at q = (0, 1/7, 1/3), ×4, 18 cm⁻¹, 1.6 km/s, 4.6 ps, 5.2%; branch 2 at q = (1/5, 1/7, 0), ×4, 21 cm⁻¹, 1.6 km/s, 4.6 ps, 4.6%; branch 1 at q = (0, 1/7, 0), ×2, 13 cm⁻¹, 1.8 km/s, 8.1 ps, 4.3%; branch 2 at q = (0, 0, 1/3), ×2, 21 cm⁻¹, 1.8 km/s, 3.7 ps, 3.7%; branch 1 at q = (0, 0, 1/3), ×2, 14 cm⁻¹, 1.5 km/s, 5.6 ps, 3.6%. The modes nearest Γ also stand for the longer waves that the mesh misses, so their shares, and those of the lowest frequencies, depend on the mesh. The four-phonon rates are sampled at random, so the lifetime and share of a mode that is scattered mostly that way can be far off.", "It would be 11% higher without four-phonon scattering, the same with one isotope of each element, and the same by relaxation times. Tunnelling between modes gives 95% of it, or 2.3 W/(m K), which is left out of the shares of the heat above. In grains of 100 nm, whose walls scatter every phonon, it is 2.41 W/(m K), or 100% as much. That includes 2.3 W/(m K) of tunnelling, which was calculated again with the walls' scattering added to the modes' widths. Of the heat in those grains, tunnelling aside, half is carried below 24 cm⁻¹ and nine tenths below 63, and the lowest three branches carry 76%. Tunnelling isn't calculated again for the mean values without four-phonon scattering and with one isotope of each element, but is held at 2.3 W/(m K).", "By the fitted force constants, the lowest optical mode at Γ is 35 cm⁻¹, moving the atoms mostly along a, with 44% of its kinetic energy on Se, 24% on Cu, 14% on Cl and 14% on C; and the lowest mode of the waves that double the cell, at q = (0, 0, 1/2), is 21 cm⁻¹, moving the atoms mostly along a, with 40% of its kinetic energy on Se, 29% on Cu, 16% on Cl and 12% on C. Under 40 cm⁻¹ the fit can be off by tens of cm⁻¹, and can hide a weak instability. A mode can be low because its atoms are heavy, so these shares needn't show which atom is held most loosely.", "At 300 K its phonons are strongly damped. Heat then also shifts their frequencies, which is left out, and can change the value by a third or more. The widths and the four-phonon share may be too high, and the conductivity too low, since the crystal has stiff bonds, with phonons up to 3171 cm⁻¹, and where such bonds swing, as in a molecular ion, this method can overstate four-phonon scattering. Hydrogen's zero-point motion is large, and its effect on the force constants is left out. In our test, r²SCAN gave LiH 1.5 times its measured conductivity, and NaH 3 times a pressed pellet's.", "A separate calculation of its harmonic spectrum, by frozen waves, found no imaginary mode at its own wavevectors."]}, "run_times": {"this_property": ["Drawing of randomly displaced supercells: 7 s on 4 vCPUs (Intel Xeon).", "r²SCAN+rVV10 single point, 74 runs: from 6 s (132 atoms, 2 k-points) to 58 s (220 atoms, 4 k-points) on 16 vCPUs, summing to 26 min.", "r²SCAN DFPT permittivity and Born charges with their ground state (44 atoms, 36 k-points, further k-points of its own for the field's response): 37 s on 16 vCPUs (Intel Xeon).", "phono3py and FourPhonon, phonon Boltzmann transport with three-phonon scattering and randomly sampled four-phonon processes, after a fit of force constants to given forces (44 atoms, 105 three-phonon q-points): 18 min on 16 vCPUs (AMD EPYC).", "Together these used 12 vCPU-hours."]}}